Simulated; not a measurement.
{"formula": "In4Se3", "space_group": "Pnnm", "property": "formation and cohesive energy", "units": {"formation energy": "eV per atom", "cohesive energy": "eV per atom"}, "notes": ["These energies are for 0 K, without zero-point motion, and without spin–orbit coupling unless their method names it.", "The starting structure is a calculated one from the Materials Project, with 28 atoms in the primitive cell.", "A method without structure_from relaxed the crystal itself. Its time sums all of its runs on this crystal, with any search of magnetic orders. A method with structure_from starts from that ground state, whose runs its time leaves out, and so does one with relaxed_again_from, which then relaxes the crystal by its own method. Runs on elements and free atoms, which many crystals share, are mostly left out too. Machines differ, so like runs' times can differ severalfold. K-points are counted before symmetry."], "calculated": {"the local density approximation": [{"method": "LDA", "program": "our DFT code", "notes": ["Its PAW files were made for PBE, and in tests two programs' LDA formation energies typically differed by 0.01 eV per atom, and by 0.02 in oxides."], "values": {"formation energy": -0.402}, "vCPU_hours": 1.0, "longest_run": "Our DFT code, LDA relaxation (28 atoms, 24 k-points, 9 steps): 91 s on 16 vCPUs (AMD EPYC)"}], "GGAs": [{"method": "AM05", "program": "VASP 6.6.1", "values": {"formation energy": -0.401}}, {"method": "BLYP", "program": "our DFT code", "caution": "Some of these results are doubtful; see the notes after them.", "values": {"formation energy": -0.499}, "vCPU_hours": 0.59, "longest_run": "Our DFT code, BLYP single point (28 atoms, 12 k-points, spin-polarised): 49 s on 4 vCPUs (AMD EPYC)", "notes_on_the_results": {"notes": ["Its relaxation moved far from the starting structure, so its bonding may differ from the real crystal's."]}}, {"method": "PBE", "program": "our DFT code", "values": {"formation energy": -0.432}, "vCPU_hours": 0.89, "longest_run": "Our DFT code, PBE single point with band energies (28 atoms, 32 k-points, bands at 70 k-points): 62 s on 16 vCPUs (AMD EPYC)"}, {"method": "PBEsol", "program": "our DFT code", "values": {"formation energy": -0.404}, "vCPU_hours": 0.98, "longest_run": "Our DFT code, PBEsol single point with band energies (28 atoms, 32 k-points, bands at 14 k-points): 59 s on 16 vCPUs (Intel Xeon)"}, {"method": "revPBE", "program": "our DFT code", "values": {"formation energy": -0.413}, "vCPU_hours": 0.7, "longest_run": "Our DFT code, revPBE relaxation (28 atoms, 24 k-points, 11 steps): 51 s on 16 vCPUs (AMD EPYC)"}, {"method": "RPBE", "program": "our DFT code", "values": {"formation energy": -0.412}, "vCPU_hours": 0.96, "longest_run": "Our DFT code, RPBE relaxation (28 atoms, 24 k-points, 12 steps): 2.2 min on 16 vCPUs (AMD EPYC)"}], "GGAs with dispersion forces": [{"method": "BEEF-vdW", "program": "VASP 6.6.1", "values": {"formation energy": -0.451}}, {"method": "optB86b-vdW", "program": "VASP 6.6.1", "values": {"formation energy": -0.427}}, {"method": "optB88-vdW", "program": "VASP 6.6.1", "values": {"formation energy": -0.456}}, {"method": "PBE+D3", "program": "our DFT code", "values": {"formation energy": -0.416}, "vCPU_hours": 0.97, "longest_run": "Our DFT code, PBE+D3 single point (28 atoms, 12 k-points, spin-polarised): 49 s on 4 vCPUs (AMD EPYC)"}, {"method": "rev-vdW-DF2", "program": "VASP 6.6.1", "values": {"formation energy": -0.43}}, {"method": "revPBE+D3", "program": "our DFT code", "values": {"formation energy": -0.408}, "vCPU_hours": 0.97, "longest_run": "Our DFT code, revPBE+D3 single point (28 atoms, 12 k-points, spin-polarised): 49 s on 4 vCPUs (AMD EPYC)"}, {"method": "rVV10", "program": "VASP 6.6.1", "values": {"formation energy": -0.432}}, {"method": "vdW-DF-cx", "program": "VASP 6.6.1", "values": {"formation energy": -0.408}}, {"method": "vdW-DF2", "program": "VASP 6.6.1", "values": {"formation energy": -0.495}}, {"method": "vdW-DF3-opt2", "program": "VASP 6.6.1", "values": {"formation energy": -0.425}}], "meta-GGAs": [{"method": "LAK", "program": "VASP 6.6.1", "values": {"formation energy": -0.643}}, {"method": "MS2", "program": "VASP 6.6.1", "values": {"formation energy": -0.394}}, {"method": "revTPSS", "program": "VASP 6.6.1", "notes": ["In our tests this functional took one or more elements, which it isn't run on, to energies that seem too low by over 0.1 eV per atom. A compound could do the same."], "values": {"formation energy": -0.409}}, {"method": "r²SCAN", "program": "our DFT code", "values": {"formation energy": -0.566, "cohesive energy": 3.02}, "vCPU_hours": 0.4, "longest_run": "Our DFT code, r²SCAN relaxation (28 atoms, 60 k-points, 2 steps): 97 s on 4 vCPUs (Intel Xeon Platinum 8375C)"}, {"method": "r²SCAN", "program": "VASP 6.6.1", "values": {"formation energy": -0.566, "cohesive energy": 3.02}}, {"method": "r²SCAN+D3", "program": "our DFT code", "values": {"formation energy": -0.559}, "vCPU_hours": 0.85, "longest_run": "Our DFT code, r²SCAN+D3 single point with band energies (28 atoms, 32 k-points, bands at 70 k-points): 52 s on 16 vCPUs (AMD EPYC)"}, {"method": "r²SCAN+D4", "program": "our DFT code", "values": {"formation energy": -0.563}, "vCPU_hours": 0.75, "longest_run": "Our DFT code, r²SCAN+D4 single point with band energies (28 atoms, 32 k-points, bands at 70 k-points): 68 s on 16 vCPUs (AMD EPYC)"}, {"method": "r²SCAN+rVV10", "program": "our DFT code", "values": {"formation energy": -0.552, "cohesive energy": 3.22}, "vCPU_hours": 0.73, "longest_run": "Our DFT code, r²SCAN+rVV10 single point with band energies (28 atoms, 32 k-points, bands at 70 k-points): 41 s on 16 vCPUs (AMD EPYC)"}, {"method": "SCAN", "program": "VASP 6.6.1", "values": {"formation energy": -0.527}}], "hybrid functionals": [{"method": "B3LYP", "program": "our DFT code", "caution": "Some of these results are doubtful; see the notes after them.", "values": {"formation energy": -0.59}, "vCPU_hours": 4.7, "longest_run": "Our DFT code, B3LYP relaxation (28 atoms, 12 k-points, 10 steps): 3.7 min on 32 vCPUs (AMD EPYC)", "notes_on_the_results": {"notes": ["Its relaxation moved far from the starting structure, so its bonding may differ from the real crystal's."]}}, {"method": "HSE06", "program": "our DFT code", "values": {"formation energy": -0.515}, "vCPU_hours": 2.5, "longest_run": "Our DFT code, HSE06 relaxation (28 atoms, 12 k-points, 8 steps): 2.5 min on 32 vCPUs (AMD EPYC)"}, {"method": "HSE06+D3", "program": "our DFT code", "values": {"formation energy": -0.502}, "vCPU_hours": 4.6, "longest_run": "Our DFT code, HSE06+D3 relaxation (28 atoms, 12 k-points, 7 steps): 3.4 min on 32 vCPUs (Intel Xeon)"}, {"method": "HSEsol", "program": "our DFT code", "values": {"formation energy": -0.509}, "vCPU_hours": 25, "longest_run": "Our DFT code, HSEsol relaxation (28 atoms, 12 k-points, 8 steps): 38 min on 32 vCPUs (Intel Xeon)"}, {"method": "PBE0", "program": "our DFT code", "values": {"formation energy": -0.536}, "vCPU_hours": 4.1, "longest_run": "Our DFT code, PBE0 relaxation (28 atoms, 12 k-points, 9 steps): 5.0 min on 32 vCPUs (Intel Xeon)"}, {"method": "r²SCAN0", "program": "our DFT code", "values": {"formation energy": -0.633}, "vCPU_hours": 3.3, "longest_run": "Our DFT code, r²SCAN0 relaxation (28 atoms, 12 k-points, 8 steps): 3.5 min on 32 vCPUs (AMD EPYC)"}, {"method": "r²SCANh", "program": "our DFT code", "values": {"formation energy": -0.594}, "vCPU_hours": 5.8, "longest_run": "Our DFT code, r²SCANh relaxation (28 atoms, 12 k-points, 9 steps): 8.6 min on 32 vCPUs (Intel Xeon)"}]}, "without_a_value": [{"methods": ["OFR2 in VASP"], "why": "Our set-up doesn't run it."}], "notes_on_the_results": {"notes_on_several_methods": [{"methods": ["PBE+D3", "revPBE+D3", "rVV10", "r²SCAN+D3", "r²SCAN+D4", "HSE06+D3"], "note": "Its formation energy is from fcc In (space group Fm-3m, not its usual form) and trigonal Se (space group P3_121)."}]}}